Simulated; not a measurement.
{"formula": "SrYNi2P2", "space_group": "P-3m1", "property": "plasma frequency and Fermi velocity", "method": {"name": "r²SCAN", "program": "The DFT code and BoltzTraP2 26.3.1", "known_error": "In our tests on 28 metals, its plasma frequencies missed the measured ones by 13% in the median and were mostly too high, most of all in the magnets Fe and FeSn, at 1.7 and 2.6 times the measured."}, "notes": ["BoltzTraP2 interpolated the bands from 606 irreducible k-points. The sums over the Fermi surface are at 300 K, without spin–orbit coupling. The plasma frequency is Drude's, unscreened. All electrons are taken to have one mean free path λ, which isn't calculated. Correlations that make electrons heavier are left out."], "values": {"plasma_frequency_eV": 3.74, "rms_fermi_velocity_1e5_m_per_s": 5.8, "resistivity_times_mean_free_path_1e-16_ohm_m2": 21.1, "lowest_plasma_frequency_eV": 0.79, "highest_plasma_frequency_eV": 4.55, "resistivity_times_mean_free_path_along_best_axis_1e-16_ohm_m2": 14.4, "resistivity_times_mean_free_path_along_worst_axis_1e-16_ohm_m2": 289}, "structure": {"cell": {"a": 3.897, "c": 8.336}, "sites": [["Sr", "1a", 0, 0, 0], ["Y", "1b", 0, 0, 0.5], ["Ni", "2d", "1/3", "2/3", 0.2707], ["P", "2d", "1/3", "2/3", 0.731]], "relaxed_in": "r²SCAN", "starting_structure": "a calculated one from the Alexandria database"}, "ground_state": {"method": "r²SCAN", "program": "dft", "energy_above_hull_meV_per_atom": 12, "magnetic_order": "none"}, "notes_on_the_results": {"notes": ["The plasma frequency is 4.55 eV in the ab plane and 0.79 along c, with a root mean square of 3.74. On their own k-mesh, these sums have 0.29 states per eV and atom at the Fermi level.", "The resistivity times λ is 14.4 × 10⁻¹⁶ Ω m² in the ab plane and 289 along c, with a harmonic mean of 21.1."]}, "run_times": {"this_property": ["r²SCAN single point with band energies, 2 runs (6 atoms, 500 k-points): 13 s (bands at 100 k-points) and 17 s (bands at 202 k-points) on 4 vCPUs (AMD EPYC).", "r²SCAN single point with band energies, 3 runs (6 atoms, 500 k-points): from 8 s (bands at 320 k-points) to 11 s (bands at 606 k-points) on 16 vCPUs (AMD EPYC), summing to 29 s.", "BoltzTraP2, band interpolation and Boltzmann transport, 3 runs (6 atoms, 5 bands): from 4 s (202 irreducible k-points) to 6 s (606 irreducible k-points) on 4 vCPUs (AMD EPYC), summing to 15 s.", "Together these used 11 vCPU-minutes."]}}